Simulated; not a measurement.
{"formula": "Rb2PbI2Br2", "space_group": "I4/mmm", "property": "relaxed structure and formation energy", "method": {"name": "r²SCAN+rVV10", "program": "dft"}, "notes": ["A learned potential took the relaxation's first steps, and DFT finished it. No distortion of lower symmetry was looked for, except any that an order of spins or orbitals brings, so the crystal may be unstable against one.", "The values with spin–orbit coupling rest on a further run, with no atom moved. All the others leave it out. In our tests on four compounds of Pb, formation energies lay 0.12 eV per atom below measured enthalpies on average without the coupling, and 0.03 below with it.", "The hull is built from a list of measured and predicted phases of these elements, in the same method. Most of those were relaxed by a learned potential and then loosely by DFT, which in a few left the potential's cell as it was.", "Without spin–orbit coupling, which lowers free atoms of Tl, Pb, Bi and Po, the cohesive energy is too high.", "The formation energy is relative to bcc Rb, fcc Pb, solid I₂ and solid Br₂.", "Our list of phases has no other structure of this formula, so none was compared.", "Without spin–orbit coupling, the gap in r²SCAN+rVV10 of a halide of Tl or Pb is typically about 10% too narrow.", "With spin–orbit coupling a gap in r²SCAN+rVV10 is usually too narrow, so it needn't be nearer the real one than the gap without."], "structure": {"cell": {"a": 5.818, "c": 18.37}, "sites": [["Rb", "4e", 0, 0, 0.3687], ["Pb", "2a", 0, 0, 0], ["I", "4e", 0, 0, 0.1731], ["Br", "4c", 0, 0.5, 0]], "relaxed_in": "r²SCAN+rVV10", "before_relaxation": {"source": "a calculated one from the Alexandria database", "space_group": "I4/mmm", "cell": {"a": 5.943, "c": 18.8}, "sites": [["Rb", "4e", 0, 0, 0.3661], ["Pb", "2a", 0, 0, 0], ["I", "4e", 0, 0, 0.1712], ["Br", "4c", 0, 0.5, 0]]}}, "values": {"formation_energy_eV_per_atom": -1.416, "energy_above_hull_meV_per_atom": 49, "cohesive_energy_eV_per_atom": 2.94, "band_gap_eV": 2.35, "gap_is_direct": true, "least_direct_gap_eV": 2.35, "density_g_per_cm3": 4.23, "volume_Å3_per_atom": 44.42, "magnetic_order": "none", "formation_energy_with_spin_orbit_eV_per_atom": -1.374, "band_gap_with_spin_orbit_eV": 1.49, "least_direct_gap_with_spin_orbit_eV": 1.49, "dimensions_of_bonding": 3, "is_polar": false, "nearest_neighbours_Å": {"Pb–Br": 2.91, "Pb–I": 3.18, "Rb–I": 3.59}, "neighbours": {"Rb": "5 I (1 at 3.59 and 4 at 4.19 Å) and 4 Br at 3.78 Å", "Pb": "4 Br at 2.91 Å and 2 I at 3.18 Å [PbBr₄I₂ octahedron]", "I": "1 Pb at 3.18 Å and 5 Rb (1 at 3.59 and 4 at 4.19 Å)", "Br": "2 Pb at 2.91 Å (180° apart) and 4 Rb at 3.78 Å"}, "lowest_mixture_of_other_formulas": [{"formula": "Rb4PbBr6", "space_group": "R-3c", "share_of_atoms": 0.524, "formation_energy_eV_per_atom": -1.75, "structure_is_from": "the Materials Project"}, {"formula": "RbPbI3", "space_group": "Pnma", "share_of_atoms": 0.476, "formation_energy_eV_per_atom": -1.152, "structure_is_from": "the Materials Project"}], "energy_above_that_mixture_meV_per_atom": 49}, "notes_on_the_results": {"notes": ["Through its 2 I and 4 Br, Pb shares corners with 4 Pb (Pb–Br–Pb 180°). That count leaves out Rb.", "No moments survive from a start with parallel spins.", "The band gap is direct, at the zone-boundary point k = (0.5, 0.5, 0). Here k is in the reciprocal axes of the conventional cell."], "on_the_method": {"known_error": "On compounds with a large volume per atom in our tests, it missed measured formation enthalpies by 0.06 eV per atom and volumes by 1.7% on average. Its competing phases and elements may have used any of our builds. Put on one zero, their energies agreed within 0.13 meV per atom in nine of ten, but about one magnetic run in fifty ended in another state."}}, "run_times": {"relaxation_and_ground_state": ["The learned potential PET-MAD, first guess at the structure, which DFT may not use (7 atoms): 9 s on 4 vCPUs (Intel Xeon).", "r²SCAN+rVV10 single point, 2 runs (7 atoms, 32 k-points): 6 s and 12 s (spin-polarised) on 4 vCPUs (Intel Xeon).", "r²SCAN+rVV10 relaxation (7 atoms, 32 k-points, 6 steps): 12 s on 4 vCPUs (Intel Xeon).", "r²SCAN+rVV10 relaxation (7 atoms, 147 k-points, 5 steps): 7 s on 16 vCPUs (Intel Xeon).", "r²SCAN+rVV10 single point with band energies, 2 runs (7 atoms, 32 k-points): 9 s (bands at 14 k-points) and 15 s (bands at 41 k-points) on 4 vCPUs (Intel Xeon).", "r²SCAN+rVV10+SOC single point with band energies, 2 runs (7 atoms, 32 k-points): 5 s (with a search for the band edges over many further k-points) and 7 s (bands at 9 k-points) on 16 vCPUs (AMD EPYC).", "Together these used 9.3 vCPU-minutes."]}}